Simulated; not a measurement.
{"formula": "KIn2NpI6", "space_group": "R3", "property": "effective masses", "method": {"name": "r²SCAN+rVV10 without spin–orbit coupling or phonons, as the bare bands' conductivity masses, averaged over each edge's carriers at 300 K", "program": "The DFT code and BoltzTraP2 26.3.1", "known_error": "We have no test on magnets or on bands as narrow as its electrons', whose masses depend strongly on the functional, and whose real carriers often hop as small polarons."}, "notes": ["A carrier's mass is the harmonic mean over directions.", "The distance to the next band is the least at one k-point, among the states within 0.1 eV of the edge.", "A density-of-states mass is that of one band with both spins which would hold as many carriers.", "The moments are held in their order, which a real crystal may have lost at 300 K. Another order, even of nearly the same energy, can halve or double a heavy mass.", "Values are capped at 50 mₑ. A heavier mass is only rough, and the interpolation's noise can make it far too light.", "In reality an actinide's 5f bands are much changed by spin–orbit coupling and by correlation, which are left out, so the figures for any edge that is made of them are only a rough guide.", "Coordinates of k are in the reciprocal axes of the conventional cell.", "The remaining notes are on the crystal's structure and ground state.", "A partly filled 5f shell has several states in r²SCAN, and a calculation can end in one that is up to 0.1 eV per atom above the lowest, with another gap and another ranking of the magnetic orders.", "The ground state's moments on neptunium are the spins alone, without the orbital moments that spin–orbit coupling brings. The real moments on neptunium, and their order, may be quite different, or they may vanish.", "r²SCAN puts the filled 5f levels of neptunium too high and the empty ones too low, so the real gap may be much wider than r²SCAN's, as it was by 1.5 to 2 eV in our tests of three dioxides.", "r²SCAN+rVV10 can choose the wrong magnetic order, or give one to a crystal that really has none."], "caution": "Some of these results are doubtful; see the notes after them.", "values": {"electron_mass_mₑ": "over 50", "electron_masses_by_direction_mₑ": {"in the ab plane": "over 50", "along c": "over 50"}, "electron_density_of_states_mass_mₑ": 18, "effective_density_of_conduction_states_at_300_K_per_cm3": 1.9e+21, "conduction_bottom_at": "zone-boundary point k = (0, 0, 1.5)", "distance_to_the_next_conduction_band_of_its_spin_eV": 0.05, "distance_to_the_conduction_bottom_of_the_other_spin_eV": 0.78, "hole_mass_mₑ": 1.7, "hole_masses_by_direction_mₑ": {"in the ab plane": 1.4, "along c": 3.2}, "hole_density_of_states_mass_mₑ": 0.85, "effective_density_of_valence_states_at_300_K_per_cm3": 2e+19, "valence_top_at": "Γ", "distance_to_the_next_valence_band_of_its_spin_eV": 0.03, "distance_to_the_valence_top_of_the_other_spin_eV": 0.23}, "structure": {"cell": {"a": 8.609, "c": 21.386}, "sites": [["K", "3a", 0, 0, 0], ["In", "3a", 0, 0, 0.2035], ["In", "3a", 0, 0, 0.7211], ["Np", "3a", 0, 0, 0.5156], ["I", "9b", 0.0562, 0.6764, 0.2753], ["I", "9b", 0.0599, 0.3428, 0.1032]], "relaxed_in": "r²SCAN+rVV10", "starting_structure": "a calculated one from the Alexandria database"}, "ground_state": {"method": "r²SCAN+rVV10", "program": "dft", "energy_above_hull_meV_per_atom": 64, "magnetic_order": "ferromagnetic", "kind_of_order_is_decided_in_this_method": false}, "notes_on_the_results": {"notes": ["Electrons, whose edge lies at the zone-boundary point k = (0, 0, 1.5): 410 mₑ in the ab plane and 170 along c, with a harmonic mean of 280. Their density-of-states mass, that of one band with both spins which would hold as many carriers as all their valleys do, is 17.6 mₑ. At the edge's own wavevector, the next band of its spin lies 0.07 eV higher. Among the states within 0.1 eV of the edge, that vertical distance falls to about 0.05 eV. The other spin's edge lies about 0.78 eV higher.", "HSE06 puts the conduction bottom at zone-boundary point k = (0.5, 0, 0.5), so the electrons' masses may differ from these.", "The remaining notes are on the crystal's structure and ground state.", "The magnetic order is undecided, since the lowest states are too close to rank with confidence. The spins lie 8.6 Å or more apart and hardly couple, so they would be paramagnetic at all but the lowest temperatures.", "The gap depends on the order: in r²SCAN+rVV10 and on the same k-points, another state, with opposed spins and no net moment, has a gap that is 0.08 eV wider."]}, "run_times": {"this_property": ["r²SCAN+rVV10 single point with band energies, 6 runs (10 atoms, 128 k-points, spin-polarised): from 2.2 min (bands at 1 k-point) to 5.8 min (bands at 320 k-points) on 16 vCPUs (Intel Xeon), summing to 21 min.", "BoltzTraP2, band interpolation and Boltzmann transport (10 atoms, 8 bands, 106 irreducible k-points): 4 s on 4 vCPUs (Intel Xeon).", "Together these used 5.5 vCPU-hours."]}}